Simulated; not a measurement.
{"formula": "Hf2ZrNi4Sb4", "space_group": "I-42m", "property": "refractive index and optical absorption", "method": {"name": "r²SCAN by independent particles, moved to HSE06's gap, without excitons, local fields, phonons or spin–orbit coupling", "program": "dft", "known_error": "In our tests on 54 crystals with direct gaps over 1.2 eV, it missed the refractive index measured below the gap by 3% on average, while Abbe numbers were about a quarter too high, and absorption near the edge was often only half the measured."}, "notes": ["If p, d or f levels of Sb form a band edge, spin–orbit coupling mixes them, which can brighten a weak or forbidden transition, though not one that parity forbids, and can shrink the spread between polarisations.", "The onsets share the error of HSE06's gap. In our tests on eight compounds of Cr, Fe, Co or Ni without moments, HSE06's gap was always wider than the measured one, by 0.5 to 2.3 eV, about as much as it lay above plain r²SCAN's.", "Coordinates of k are in the reciprocal axes of the conventional cell."], "caution": "The crystal's structure or ground state is in some doubt; see the notes after the results.", "values": {"refractive_index_at_long_wavelengths": 4.13, "electronic_permittivity": 17.1, "refractive_index_at_589_nm": 5.28, "refractive_index_at_589_nm_by_polarisation": {"across c": 5.23, "along c": 5.38}, "birefringence_at_long_wavelengths": 0.048, "birefringence_at_589_nm": 0.147, "abbe_number": null, "onset_of_direct_absorption_at_1_per_μm_eV": 1.29, "onset_above_band_gap_eV": 0.43, "onset_of_direct_absorption_at_10_per_μm_eV": 1.69, "direct_absorption_at_589_nm_per_μm": 44, "efficiency_of_an_ideal_solar_cell_0.5_μm_thick_by_direct_absorption_percent": 18.9}, "structure": {"cell": {"a": 6.053, "c": 11.943}, "sites": [["Hf", "4d", 0, 0.5, 0.25], ["Zr", "2a", 0, 0, 0], ["Ni", "8i", 0.2399, 0.2399, 0.1298], ["Sb", "4c", 0, 0.5, 0], ["Sb", "4e", 0, 0, 0.2631]], "relaxed_in": "r²SCAN", "starting_structure": "a calculated one from the Open Quantum Materials Database"}, "ground_state": {"method": "r²SCAN", "program": "dft", "energy_above_hull_meV_per_atom": 0, "magnetic_order": "none"}, "notes_on_the_results": {"notes": ["Every transition is moved up by 0.15 eV, which makes the least direct gap 1.24 eV, as in HSE06. The band gap in HSE06 is 0.86 eV, and without phonons nothing is absorbed between the two.", "The transition across r²SCAN's least direct gap, at a point near k = (0.05, 0.01, 0.13), is weak: its Kane energy 2|p|²/m is 0.02 eV, as a mean over polarisations (0.03 across c and 0.00 along c). The first transition at that point whose mean Kane energy is 1 eV or more lies 0.97 eV higher.", "Some polarisation reaches 1 per μm at 1.27 eV, and at 1.38 eV all of them do, a spread of 0.10 eV. By axis, it is first reached at 1.27 eV across c and 1.38 eV along c.", "Up to 8 eV, the mean ε₂, smoothed, has a peak of 22 at 2.2 eV.", "Light of 589 nm lies above the direct gap, so the index there is the real part of a complex one, which we haven't tested and which can change fast with the wavelength. The mean index doesn't rise from 656 nm to 486, where it is 5.47 and 4.19, so it has no Abbe number.", "Sunlight (AM1.5G) offers 52.1 mA/cm² above the band gap of 0.86 eV, of which a film 500 nm thick on a mirror, with no reflection at its front, absorbs 36.0 by direct transitions. With only the radiative loss of a perfect absorber with that gap, a film's efficiency would be 18.9%. With so indirect a gap a real film also absorbs with a phonon's help, as silicon does, and could be far more efficient.", "The remaining notes are on the crystal's structure and ground state.", "Without spin–orbit coupling, a narrow gap in r²SCAN of a compound of Sb, Te, Hg or Tl can be too wide as well as too narrow."]}, "run_times": {"this_property": ["HSE06 single point with band energies (11 atoms, 75 k-points, bands at 9 k-points): 1.8 min on 16 vCPUs (AMD EPYC).", "r²SCAN single point with independent-particle optics, 2 runs (11 atoms, 147 k-points): 42 s (1 k-point for the optics, 51 empty bands) and 9.7 min (78 empty bands) on 4 vCPUs (AMD EPYC).", "Together these used 70 vCPU-minutes."]}}